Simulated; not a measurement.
{"formula": "Ca2Cu3O5", "space_group": "Immm", "property": "electronic permittivity and Born charges", "method": {"name": "HSE06 perturbation theory, with the ions held, on the structure from r²SCAN, in its magnetic order and averaged over that order's domains", "program": "dft", "known_error": "In our tests of HSE06 on 15 magnetic insulators, beside four in which it gave no value or didn't finish, the electronic permittivity was typically 6% from the measured one, and no crystal's mean error was much over 10%, except in two compounds of Eu, whose values were 20 and 51% too high."}, "notes": ["The indices and the reflectance, at normal incidence, hold well below the gap and above the vibrations, and the polarisability is by Clausius and Mossotti's relation. A single permittivity is a mean over directions, and the single index and the reflectance follow from the mean electronic permittivity. The principal indices are listed lowest first, and the birefringence is their spread.", "Tensors have x along a and y in the plane of a and b, and a Born tensor is that of the atom at its site's listed position, with a row for each direction of the field. An element's sites are numbered in the structure's order.", "The remaining notes are on the crystal's structure and ground state.", "r²SCAN can choose the wrong magnetic order, or give one to a crystal that really has none."], "caution": "Some of these results are doubtful; see the notes after them.", "values": {"electronic_permittivity": 4.99, "refractive_index": 2.23, "principal_refractive_indices": [2.002, 2.313, 2.372], "birefringence": 0.37, "reflectance_below_the_gap": 0.146, "electronic_polarisability_Å3_per_formula_unit": 15.3, "electronic_permittivity_tensor": [[4.01, 0, 0], [0, 5.63, 0], [0, 0, 5.35]], "born_charges_e": [{"site": "Ca", "mean": 2.46, "tensor": [[2.67, 0, 0], [0, 2.33, 0], [0, 0, 2.37]]}, {"site": "Cu1", "mean": 1.84, "tensor": [[0.47, 0, 0], [0, 2.59, 0], [0, 0, 2.46]]}, {"site": "Cu2", "mean": 2.24, "tensor": [[1.89, 0, 0], [0, 2.51, 0], [0, 0, 2.32]]}, {"site": "O1", "mean": -2.16, "tensor": [[-1.6, 0, 0], [0, -3.05, 0], [0, 0, -1.82]]}, {"site": "O2", "mean": -2.14, "tensor": [[-1.73, 0, 0], [0, -1.84, 0], [0, 0, -2.86]]}, {"site": "O3", "mean": -2.4, "tensor": [[-2.27, 0, 0], [0, -2.77, 0], [0, 0, -2.15]]}]}, "structure": {"cell": {"a": 3.154, "b": 3.844, "c": 18.49}, "sites": [["Ca", "4i", 0, 0, 0.3965], ["Cu", "2a", 0, 0, 0], ["Cu", "4i", 0, 0, 0.2087], ["O", "2d", 0.5, 0, 0.5], ["O", "4i", 0, 0, 0.1031], ["O", "4j", 0.5, 0, 0.2904]], "relaxed_in": "r²SCAN", "starting_structure": "a calculated one from the Open Quantum Materials Database"}, "ground_state": {"method": "r²SCAN", "program": "dft", "energy_above_hull_meV_per_atom": 62, "magnetic_order": "antiferromagnetic"}, "notes_on_the_results": {"notes": ["Where the gap without exact exchange is narrow or closed, as it is here, HSE06's electronic permittivity can be far off.", "The structure's stability wasn't tested in HSE06. In r²SCAN a vibration at Γ is imaginary, at 172i cm⁻¹.", "The remaining notes are on the crystal's structure and ground state.", "Another structure of this formula, one built by analogy in space group Cmmm, lies 34 meV per atom below the crystal.", "Without a U, the gap in r²SCAN of a compound with moments on an open d shell can be several times too narrow."]}, "run_times": {"this_property": ["HSE06 single point (20 atoms, 40 k-points, spin-polarised): 47 s on 16 vCPUs (AMD EPYC).", "HSE06 DFPT permittivity and Born charges with their ground state (20 atoms, 40 k-points, further k-points of its own for the field's response, spin-polarised): 6.8 min on 32 vCPUs (AMD EPYC).", "Together these used 3.8 vCPU-hours."]}}